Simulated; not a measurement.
{"formula": "TiCoSb", "space_group": "F-43m", "property": "lattice thermal conductivity", "of": {"temperature_K": 600}, "method": {"name": "the phonons' Boltzmann equation with three-phonon, four-phonon and isotope scattering, and wave-like tunnelling between branches, on forces from r²SCAN", "program": "The DFT code, phono3py 4.13 and FourPhonon 1.3, with our own scripts for the force constants", "known_error": "In our test of r²SCAN near 300 K on 44 crystals that are bonded in three dimensions, it lay typically 13% above single crystals' measured values and 50% above polycrystals', and one in ten was off by a factor of 2."}, "notes": ["The crystal is taken as perfectly ordered, and any mixing of its elements on one kind of site, as in a solid solution, would usually lower the conductivity, and greatly if their masses differ widely.", "The conductivity is a mean over directions, for the perfect lattice as it is at 0 K, whether or not that survives to this temperature.", "The force constants were fitted to the forces in 78 randomly displaced supercells, with Born charges found by perturbation theory with r²SCAN.", "The strongest bonds set the cubic forces' share, which says little of a loosely held atom.", "The carriers' medians are weighted by the heat that each mode carries, and that of the free path needn't be the product of the other two. These medians follow whichever modes still carry the heat, so more scattering can raise them.", "Branches are counted from the lowest at each wavevector.", "The phonons' mesh has 4,913 wavevectors, and a listed mode's share of the heat is that of all its equivalent wavevectors together. The modes nearest Γ also stand for the longer waves that the mesh misses, so their shares, and those of the lowest frequencies, depend on the mesh.", "Tunnelling between branches is in the conductivity, and is left out of the shares of the heat and of the medians.", "The grains' walls are taken to scatter every phonon.", "Wavevectors q are in the reciprocal axes of the conventional cell.", "The values leave out spin–orbit coupling.", "The remaining notes are on the crystal's structure and ground state.", "The gap in r²SCAN is typically 20 to 30% too narrow, by our tests."], "structure": {"cell": {"a": 5.853}, "sites": [["Ti", "4a", 0, 0, 0], ["Co", "4c", 0.25, 0.25, 0.25], ["Sb", "4b", 0.5, 0.5, 0.5]], "relaxed_in": "r²SCAN", "starting_structure": "a calculated one from the Materials Project"}, "values": {"conductivity_W_per_m_K": 12, "isotopically_pure_conductivity_W_per_m_K": 12, "conductivity_in_100_nm_grains_W_per_m_K": 8.0, "frequency_below_which_heat_is_carried_in_100_nm_grains_cm-1": {"50%": 102, "90%": 222}, "percent_of_heat_by_the_lowest_three_branches_in_100_nm_grains": 87, "lattice_thermal_diffusivity_mm2_per_s": 4.9, "isochoric_heat_capacity_MJ_per_m3_K": 2.42, "heat_carriers": {"median_free_path_nm": 40, "median_speed_km_per_s": 3.1, "median_lifetime_ps": 11, "percent_of_heat_capacity_that_carries_half_the_heat": 2.4}, "frequency_below_which_heat_is_carried_cm-1": {"50%": 86, "90%": 166}, "percent_of_heat_by_frequency_cm-1": {"0 to 25": 5, "25 to 50": 13, "50 to 75": 22, "75 to 100": 19, "100 to 125": 18, "125 to 150": 8, "150 to 175": 5, "175 to 200": 0, "200 to 225": 3, "225 to 250": 3, "over 250": 4}, "percent_of_heat_by_branch": {"1": 26, "2": 30, "3": 35, "4": 3, "5": 2, "6": 1, "7 to 9": 3}, "modes_that_carry_the_most_heat": [{"branch": 3, "at": "q = (1/17, 1/17, 1/17)", "equivalent_wavevectors": 8, "frequency_cm-1": 34, "speed_km_per_s": 5.8, "lifetime_ps": 62, "percent_of_heat": 4.4}, {"branch": 3, "at": "q = (3/17, 1/17, 1/17)", "equivalent_wavevectors": 24, "frequency_cm-1": 66, "speed_km_per_s": 5.7, "lifetime_ps": 19, "percent_of_heat": 2.8}, {"branch": 3, "at": "q = (2/17, 2/17, 0)", "equivalent_wavevectors": 12, "frequency_cm-1": 55, "speed_km_per_s": 5.6, "lifetime_ps": 32, "percent_of_heat": 2.4}, {"branch": 3, "at": "q = (3/17, 3/17, 1/17)", "equivalent_wavevectors": 24, "frequency_cm-1": 83, "speed_km_per_s": 5.2, "lifetime_ps": 17, "percent_of_heat": 1.9}, {"branch": 3, "at": "q = (5/17, 3/17, 1/17)", "equivalent_wavevectors": 48, "frequency_cm-1": 111, "speed_km_per_s": 4.8, "lifetime_ps": 8.8, "percent_of_heat": 1.6}, {"branch": 3, "at": "q = (2/17, 0, 0)", "equivalent_wavevectors": 6, "frequency_cm-1": 41, "speed_km_per_s": 6.1, "lifetime_ps": 29, "percent_of_heat": 1.6}, {"branch": 2, "at": "q = (2/17, 0, 0)", "equivalent_wavevectors": 6, "frequency_cm-1": 21, "speed_km_per_s": 3.1, "lifetime_ps": 110, "percent_of_heat": 1.5}, {"branch": 1, "at": "q = (2/17, 0, 0)", "equivalent_wavevectors": 6, "frequency_cm-1": 21, "speed_km_per_s": 3.1, "lifetime_ps": 110, "percent_of_heat": 1.5}], "heat_capacity_weighted_anharmonic_linewidth_percent_of_frequency": 0.86, "cubic_forces_at_classical_thermal_displacements_percent_of_harmonic": 18, "four_phonon_percent_of_heat_carrying_phonons_scattering": 7, "tunnelling_percent_of_conductivity": 1}, "measured": ["The measured thermal conductivity of the lattice is about 19 W/(m K), at room temperature (quoted by Zhu et al., Nature Communications, 2018).", "Another published value of the thermal conductivity of the lattice is 25 W/(m K), the higher of two measurements that differ twofold, at 300 K (quoted by Toher et al., arXiv:1407.7789, 2014).", "Defects scatter too, so a real sample's value tends to lie below a perfect crystal's."], "ground_state": {"method": "r²SCAN", "program": "dft", "energy_above_hull_meV_per_atom": 0, "magnetic_order": "none"}, "notes_on_the_results": {"notes": ["The conductivity would be 8% higher without four-phonon scattering, and 3% lower in the relaxation-time approximation.", "Our own correction for the longest sound waves, which phono3py's mesh samples poorly, gives 6% of the conductivity.", "By the fitted force constants, the lowest optical mode at Γ is 237 cm⁻¹, with 46% of its kinetic energy on Sb, 34% on Ti and 20% on Co; and the lowest mode of the waves that double the cell, at X, is 111 cm⁻¹, moving the atoms mostly across the wavevector, with 68% of its kinetic energy on Sb, 16% on Ti and 16% on Co.", "A separate calculation of its harmonic spectrum, by frozen waves, found no imaginary mode at its own wavevectors."]}, "run_times": {"this_property": ["Drawing of randomly displaced supercells: 1 s on 4 vCPUs (AMD EPYC).", "r²SCAN single point, 78 runs: from 13 s (21 atoms, 18 k-points) to 2.8 min (30 atoms, 16 k-points) on 4 vCPUs, summing to 50 min.", "r²SCAN single point, 4 runs (30 atoms): from 18 s (36 k-points) to 39 s (48 k-points) on 16 vCPUs (AMD EPYC), summing to 1.9 min.", "r²SCAN DFPT permittivity and Born charges with their ground state (3 atoms, 7×7×7 k-mesh, further k-points of its own for the field's response): 6 s on 4 vCPUs (Intel Xeon 6975P-C).", "phono3py and FourPhonon, phonon Boltzmann transport with three-phonon scattering and randomly sampled four-phonon processes, after a fit of force constants to given forces (3 atoms, 4,913 three-phonon q-points): 95 s on 16 vCPUs (AMD EPYC).", "Together these used 4.2 vCPU-hours."]}}